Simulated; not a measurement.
{"formula": "CrVMoO7", "space_group": "P-1", "property": "pair of antisites", "of": {"defect": "Mo and V on each other's sites", "charge": 0}, "method": {"name": "r²SCAN+U (U = 1 eV on Cr, 1 eV on V and 2.7 eV on Mo) supercell, relaxed in a fixed cell", "program": "dft", "known_error": "It wasn't checked against measurement; in our tests larger cells changed it by up to 0.52 eV, and may change it by more where the two atoms aren't neighbours or leave their sites."}, "notes": ["Two nearby atoms of unlike elements, from among Cr, Mo and V, were exchanged in an antiferromagnetic supercell of 80 atoms that repeats every 10.5 Å, and all atoms were relaxed in the fixed cell.", "Only the neutral defect was calculated, though in a crystal with a gap a charged one may cost less.", "The remaining notes are on the crystal's structure and ground state.", "In our tests on oxides, the gap in r²SCAN with a U missed measured ones by 0.5 eV on average, and was about as often too wide as too narrow.", "r²SCAN+U can choose the wrong magnetic order, or give one to a crystal that really has none."], "caution": "Some of these results are doubtful; see the notes after them.", "structure": {"cell": {"a": 5.523, "b": 6.608, "c": 7.867, "alpha": 83.85, "beta": 90.49, "gamma": 78.26}, "sites": [["Cr", "2i", 0.1733, 0.3124, 0.0951], ["V", "2i", 0.3112, 0.7605, 0.164], ["Mo", "2i", 0.2874, 0.7898, 0.6091], ["O", "2i", 0.0591, 0.6822, 0.7181], ["O", "2i", 0.108, 0.6235, 0.0745], ["O", "2i", 0.2062, 0.0123, 0.1119], ["O", "2i", 0.2091, 0.0538, 0.5973], ["O", "2i", 0.3366, 0.7034, 0.3926], ["O", "2i", 0.4105, 0.3092, 0.9149], ["O", "2i", 0.437, 0.2911, 0.2649]], "relaxed_in": "r²SCAN+U (U = 1 eV on Cr, 1 eV on V and 2.7 eV on Mo)", "starting_structure": "a measured one from the Crystallography Open Database"}, "values": {"energy_to_exchange_two_nearby_atoms_eV": 0.6}, "ground_state": {"method": "r²SCAN+U", "program": "dft", "energy_above_hull_meV_per_atom": 5, "magnetic_order": "antiferromagnetic"}, "notes_on_the_results": {"notes": ["The cheapest pair is Mo–V (3.53 Å), whose exchange takes 0.60 eV.", "The mean distance to the atoms that were nearest to each site goes from 1.77 to 1.73 Å with V on Mo's site (4 O, which end at 1.61 to 1.89 Å) and from 1.72 to 1.77 Å with Mo on V's site (4 O).", "The crystal's gap in r²SCAN+U is 2.49 eV, and the swap leaves no level deep in it, and no free electrons or holes. Its filled levels lie up to about 0.3 eV above the valence band.", "With a U, electrons can settle in several states. Those beside the swap weren't fully searched, and no start moved an electron between atoms, so a lower state may have been missed.", "A learned potential (PET-OMat) finds the crystal itself ready to distort, which may be its own error, so DFT started from the undistorted crystal. Other minima weren't looked for, and one may be lower. Also relaxed: Cr–V (3.55 Å), 1.01 eV higher; Cr–V (3.49 Å), 1.41 eV higher; Cr–Mo (3.67 Å), 1.42 eV higher; Cr–Mo (3.58 Å), 1.43 eV higher; Cr–V (3.30 Å), 1.47 eV higher."]}, "run_times": {"this_property": ["The learned potential PET-OMat, relaxations of a supercell with an antisite pair (80 atoms, 6 defect positions): 2.2 min on 16 vCPUs (AMD EPYC).", "r²SCAN+U relaxation in a fixed cell, 7 runs (80 atoms, 8 k-points, spin-polarised): from 64 s (6 steps) to 6.2 min (12 steps) on 16 vCPUs (Intel Xeon), summing to 22 min.", "r²SCAN+U single point, 17 runs (80 atoms, spin-polarised): from 36 s to 2.6 min (both of those: 8 k-points) on 16 vCPUs, summing to 24 min.", "r²SCAN+U single point, 2 runs (40 atoms, spin-polarised): 23 s (16 k-points) and 43 s (36 k-points) on 4 vCPUs (AMD EPYC).", "Together these used 13 vCPU-hours.", "Its runs, timed or not, include those on the perfect crystal."]}}